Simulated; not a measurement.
{"formula": "C11H6O4", "space_group": "P-1", "property": "relaxed structure and formation energy", "method": {"name": "r²SCAN+rVV10", "program": "dft", "known_error": "On molecular and organic crystals with hydrogen in our tests, none with a Hubbard U, it put 14 formation energies 0.1 eV per atom below their measured enthalpies, and made volumes 5% too small, on average. Its competing phases and elements may have used any of our builds. Put on one zero, their energies agreed within 0.13 meV per atom in nine of ten, but about one magnetic run in fifty ended in another state."}, "notes": ["The hull is built from a list of measured and predicted phases of these elements, in the same method. Most of those were relaxed by a learned potential and then loosely by DFT, which in a few left the potential's cell as it was.", "The formation energy leaves out zero-point energy, which matters with so much hydrogen.", "The cohesive energy is relative to free atoms, and not to free molecules.", "An organic compound can lie far above the hull and still keep, since its bonds change only over high barriers.", "The groups are judged by their atoms' distances, and leave out bonds to metals.", "A label such as C1 counts that element's sites, in the structure's order.", "The formation energy is relative to graphite, H₂ molecules and O₂ molecules.", "Our list of phases has no other structure of this formula, so none was compared.", "In a crystal of molecules, the gap in r²SCAN+rVV10 was typically 35 to 45% narrower than by G₀W₀ in our tests."], "structure": {"cell": {"a": 7.896, "b": 7.829, "c": 7.877, "alpha": 68.87, "beta": 85.08, "gamma": 61.75}, "sites": [["C", "2i", 0.0065, 0.1409, 0.1137], ["C", "2i", 0.0079, 0.4027, 0.8353], ["C", "2i", 0.0485, 0.9924, 0.7367], ["C", "2i", 0.0819, 0.4283, 0.3284], ["C", "2i", 0.0989, 0.6886, 0.0512], ["C", "2i", 0.1945, 0.0774, 0.1539], ["C", "2i", 0.2131, 0.3235, 0.882], ["C", "2i", 0.2754, 0.3513, 0.3789], ["C", "2i", 0.2715, 0.9047, 0.3336], ["C", "2i", 0.2939, 0.6092, 0.1041], ["C", "2i", 0.3808, 0.4414, 0.2667], ["H", "2i", 0.0018, 0.6396, 0.5859], ["H", "2i", 0.3104, 0.9499, 0.4344], ["H", "2i", 0.3423, 0.2216, 0.507], ["H", "2i", 0.3756, 0.6798, 0.018], ["H", "2i", 0.3935, 0.7632, 0.3247], ["H", "2i", 0.5324, 0.3812, 0.3053], ["O", "2i", 0.1099, 0.8683, 0.3898], ["O", "2i", 0.2006, 0.9956, 0.715], ["O", "2i", 0.3005, 0.1567, 0.0506], ["O", "2i", 0.3171, 0.3861, 0.7922]], "relaxed_in": "r²SCAN+rVV10", "before_relaxation": {"source": "a measured one from the Crystallography Open Database", "space_group": "P-1", "cell": {"a": 7.989, "b": 8.09, "c": 8.208, "alpha": 67.09, "beta": 83.87, "gamma": 62.74}, "sites": [["C", "2i", 0.0101, 0.1379, 0.116], ["C", "2i", 0.0168, 0.3949, 0.8418], ["C", "2i", 0.049, 0.9911, 0.7363], ["C", "2i", 0.0669, 0.4415, 0.317], ["C", "2i", 0.0901, 0.6941, 0.0461], ["C", "2i", 0.1921, 0.0762, 0.1536], ["C", "2i", 0.2199, 0.3161, 0.8874], ["C", "2i", 0.2553, 0.3669, 0.3642], ["C", "2i", 0.2657, 0.9062, 0.3286], ["C", "2i", 0.2822, 0.6157, 0.0971], ["C", "2i", 0.3619, 0.4532, 0.2549], ["H", "2i", 0.0041, 0.6173, 0.6091], ["H", "2i", 0.3078, 0.9424, 0.4103], ["H", "2i", 0.3115, 0.2575, 0.4705], ["H", "2i", 0.3549, 0.6732, 0.0249], ["H", "2i", 0.3693, 0.7878, 0.3168], ["H", "2i", 0.4893, 0.4007, 0.2884], ["O", "2i", 0.1032, 0.8731, 0.3861], ["O", "2i", 0.2004, 0.9921, 0.7133], ["O", "2i", 0.3018, 0.1543, 0.0506], ["O", "2i", 0.324, 0.3771, 0.799]]}}, "values": {"formation_energy_eV_per_atom": -0.317, "energy_above_hull_meV_per_atom": 239, "cohesive_energy_eV_per_atom": 5.57, "band_gap_eV": 3.14, "gap_is_direct": false, "least_direct_gap_eV": 3.18, "density_g_per_cm3": 1.69, "volume_Å3_per_atom": 9.48, "magnetic_order": "none", "covalent_groups_of_non_metals_per_formula_unit": {"C11H6O4": 1}, "dimensions_of_bonding": 0, "is_polar": false, "nearest_neighbours_Å": {"C–H": 1.08, "C–O": 1.2, "C–C": 1.35}, "neighbours": {"C1, C2 and C5": "3 C at 1.35 to 1.46 Å", "C3 and C7": "2 O (1 at 1.20 to 1.21 and 1 at 1.37 to 1.41 Å) and 1 C at 1.46 Å", "C4, C8, C10 and C11": "1 H at 1.08 Å and 2 C at 1.38 to 1.40 Å (C–C–C 120 to 121°)", "C6": "1 O at 1.33 Å and 2 C at 1.35 and 1.48 Å", "C9": "2 H at 1.09 Å (110° apart), 1 O at 1.44 Å and 1 C at 1.48 Å (O–C–C 103°)", "H1, H2, H3, H4, H5 and H6": "1 C at 1.08 to 1.09 Å", "O1 and O3": "2 C at 1.33 to 1.44 Å (111 to 119° apart)", "O2 and O4": "1 C at 1.20 to 1.21 Å"}, "lowest_mixture_of_other_formulas": [{"formula": "C", "share_of_atoms": 0.5}, {"formula": "H2O", "space_group": "R-3", "share_of_atoms": 0.429, "formation_energy_eV_per_atom": -1.067, "structure_is_from": "the Materials Project"}, {"formula": "CO2", "space_group": "Pa-3", "share_of_atoms": 0.071, "formation_energy_eV_per_atom": -1.384, "structure_is_from": "the Materials Project"}], "energy_above_that_mixture_meV_per_atom": 239}, "measured": ["Measured at an unlisted temperature: a = 7.989 Å, b = 8.090 Å, c = 8.208 Å, α = 67.09°, β = 83.87° and γ = 62.74° (Qadeer et al., Acta Crystallographica E, 2006; COD 2210420). The relaxed volume is 8.0% smaller. In the measured cell, the relaxed fractional coordinates put every atom but H within 0.18 Å of its measured place, and every H within 0.35 Å. A measured place of H is often rough, above all where it was found with X-rays, which hardly see H and put it too near the atom that it is bonded to.", "Measured: volume 10.30 Å³/atom (293 K, diffraction)."], "notes_on_the_results": {"notes": ["DFT reaches this structure both by itself and after a learned potential has taken the relaxation's first steps. No distortion of lower symmetry was looked for, except any that an order of spins or orbitals brings, so the crystal may be unstable against one.", "Its volume ends 8% smaller than in the measured structure from which it began. The calculation leaves out thermal and zero-point expansion.", "The strongest bonds, judged by their lengths, form separate C₁₁H₆O₄ groups, and the shortest contact between those is H–O at 2.31 Å. Between atoms other than H it is O–O at 2.99 Å.", "No moments survive from a start with parallel spins.", "The band gap is indirect, from a point near k = (0.19, 0.49, 0.18) to a point near k = (0.36, 0.2, −0.27). The least direct gap lies at the zone-boundary point k = (0.5, 0.5, 0). Here k is in the reciprocal axes of the conventional cell."]}, "run_times": {"relaxation_and_ground_state": ["The learned potential PET-MAD, first guess at the structure, which DFT may not use (42 atoms): 26 s on 4 vCPUs (Intel Xeon).", "r²SCAN+rVV10 single point, 2 runs (42 atoms, 3×3×3 k-mesh, spin-polarised): 9 to 11 s each on 16 vCPUs (AMD EPYC).", "r²SCAN+rVV10 relaxation, 5 runs (42 atoms): from 9 s (3×3×3 k-mesh, 2 steps) to 26 s (3×3×3 k-mesh, 14 steps) on 16 vCPUs (AMD EPYC), summing to 94 s.", "r²SCAN+rVV10 single point with band energies, 3 runs (42 atoms, 3×3×3 k-mesh): from 10 s (bands at 15 k-points) to 14 s (bands at 126 k-points) on 16 vCPUs (AMD EPYC), summing to 35 s.", "Together these used 41 vCPU-minutes."]}}